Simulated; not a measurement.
{"material": "amorphous Hf₅₆Si₃₀Al₁₄ oxide", "family": "amorphous high-κ oxides", "design": {"base": "Hf", "second": "Si", "second_percent": 30, "third": "Al", "third_percent": 14, "fourth": null, "fourth_percent": 0, "nitrogen": 0}, "nominal_atomic_percent": {"Al": 4.78, "Hf": 19.11, "O": 65.87, "Si": 10.24}, "method": "One cell of this glass, which learned potentials quenched from the melt and DFT then relaxed. One cell's values scatter about the glass's. Springs kept the hot anions from pairing. So fast a quench leaves more disorder than a real glass has, and the composition may really crystallise or unmix. VASP then calculated the cells in r²SCAN+rVV10 at one k-point, without spin. A cell counts as relaxed if no force is over 0.15 eV/Å. A learned potential proposes how the ions follow a strain or a field, and directions in which it slides are pinned. That can leave one cell's modulus a fifth too high. The moduli are Voigt's averages, an upper bound. Neighbours are counted within 1.32 times the cation's usual distance to its three nearest anions, and their means are over the cations. The mean bond length averages each kind of bond's median. The formation energy is from the elements' crystals and molecules, whose runs had their own cutoff and k-meshes, with no correction. The electrons' responses are plain r²SCAN's. The spectrum is of independent electrons on a finer mesh, with the empty bands raised by HSE06's shift. Tauc's line is fitted where α is 30,000 to 200,000 per cm, and no gap is given where it ends well below the cells' lowest transitions. The index is at 633 nm, from ε∞ in a finite field, with that spectrum's dispersion.", "check_against_measurements": {"summary": "Against measurements on dense films and bulk glasses of oxides and oxynitrides, this method's mean error, and its root-mean-square error in a change, were: density 1% low and 5% (45 cases); Young's modulus 18% low and 21% (29 cases); index 1% high and 3% (34 cases); dielectric constant κ 3% low and 37% (76 cases); Tauc gap 13% low and 23% (31 cases, and 1 with no value). Over amorphous materials of all sorts, they were 1% high and 2% for 50 bond lengths, and 1% high and 13% for 53 coordination numbers. No formation energy or thermal conductivity was compared.", "properties": {"density": {"bar": "met", "least_change_taken_as_resolved": "12%"}, "Young's modulus": {"bar": "missed, with an error in a change of 21% (23% among films), against a bar of 11% and 64% for predicting no change", "least_change_taken_as_resolved": "26%"}, "refractive index": {"bar": "missed, with an error in a change of 4.1% among films, against a bar of 3.5% and 19% for predicting no change", "least_change_taken_as_resolved": "7%"}, "dielectric constant κ": {"bar": "missed, with an error in a change of 37% (45% among films), against a bar of 15% and 90% for predicting no change", "least_change_taken_as_resolved": "57%"}, "Tauc gap": {"bar": "missed, with an error in a change of 23%, against a bar of 9% and 39% for predicting no change", "least_change_taken_as_resolved": "26%"}, "mean bond length": {"bar": "missed, with an error in a change of 2.7% among films, against a bar of 2% and 22% for predicting no change", "least_change_taken_as_resolved": "4%"}, "mean coordination number": {"bar": "missed, with an error in a change of 13% (15% among films), against a bar of 10% and 69% for predicting no change", "least_change_taken_as_resolved": "17%"}}}, "atoms_in_the_cell": {"Al": 4, "Hf": 19, "O": 64, "Si": 10}, "density_g_per_cm3": 6.14, "youngs_modulus_gpa": 118.353, "mean_coordination": 5.333, "mean_bond_length_angstrom": 1.967, "formation_energy_ev_per_atom": -3.402, "bulk_modulus_gpa": 96.726, "shear_modulus_gpa": 45.659, "failures": [], "structure_from_the_learned_potential": {"cubic_cell_side_angstrom": 10.944, "positions_angstrom": {"Al": [[10.292, 2.241, 8.466], [9.109, 6.086, 4.668], [8.063, 8.482, 10.562], [9.394, 3.93, 2.339]], "Hf": [[8.677, 5.064, 10.364], [8.845, 0.436, 2.823], [3.047, 5.918, 7.996], [1.449, 0.313, 9.115], [5.949, 1.717, 2.933], [0.89, 1.872, 3.799], [6.136, 3.822, 7.941], [6.716, 5.389, 2.766], [5.608, 7.273, 9.577], [0.873, 5.69, 0.244], [1.147, 7.988, 3.626], [10.729, 5.63, 8.001], [3.725, 3.999, 2.68], [2.624, 2.771, 7.077], [1.019, 4.748, 4.792], [0.399, 9.224, 0.846], [4.729, 8.784, 6.938], [2.901, 0.206, 1.791], [8.743, 3.139, 5.425]], "O": [[9.195, 8.394, 0.917], [7.94, 9.616, 2.99], [9.5, 2.223, 1.679], [10.33, 8.936, 7.284], [4.47, 5.491, 9.735], [7.795, 6.754, 5.632], [8.53, 9.394, 9.205], [3.946, 9.672, 5.354], [7.47, 6.819, 10.36], [10.138, 10.899, 1.159], [5.136, 6.304, 3.722], [1.093, 2.139, 8.116], [6.98, 0.649, 1.461], [7.971, 4.604, 1.321], [3.611, 4.45, 4.759], [3.942, 7.765, 8.502], [10.431, 4.589, 1.038], [7.818, 1.816, 3.88], [4.723, 10.414, 1.672], [10.405, 3.432, 3.846], [1.794, 3.756, 3.112], [8.253, 6.973, 3.047], [1.627, 4.847, 6.806], [1.68, 5.366, 9.35], [6.498, 9.222, 10.924], [8.352, 4.65, 3.808], [5.706, 1.915, 8.161], [10.358, 8.797, 2.963], [1.844, 9.517, 2.377], [9.41, 2.27, 6.949], [1.283, 7.217, 7.529], [10.339, 6.361, 9.971], [7.109, 3.784, 6.267], [8.827, 6.421, 7.981], [4.016, 6.808, 6.169], [0.992, 7.349, 1.299], [0.002, 1.788, 10.283], [0.161, 9.383, 9.788], [3.508, 1.266, 6.217], [4.604, 7.315, 0.397], [5.31, 0.583, 10.378], [10.803, 6.383, 4.078], [10.035, 3.992, 8.967], [6.248, 5.943, 7.932], [2.829, 5.161, 1.014], [4.911, 10.326, 8.077], [2.606, 0.604, 3.87], [1.167, 1.553, 1.735], [2.445, 6.462, 4.055], [7.349, 3.97, 9.489], [1.858, 9.884, 7.709], [5.222, 4.926, 1.342], [1.196, 8.785, 5.376], [5.217, 0.705, 4.352], [6.603, 8.226, 7.531], [10.32, 0.351, 8.413], [5.793, 3.652, 3.346], [1.973, 10.609, 0.067], [3.26, 1.303, 8.894], [4.027, 2.118, 2.089], [4.038, 4.144, 7.611], [10.353, 0.624, 4.037], [1.357, 2.753, 5.491], [10.007, 4.954, 5.964]], "Si": [[7.466, 6.818, 7.196], [3.796, 0.29, 4.996], [8.848, 8.376, 2.539], [4.818, 0.793, 8.843], [4.214, 5.758, 0.389], [9.956, 9.743, 8.642], [5.93, 10.614, 0.603], [0.981, 8.726, 6.971], [3.912, 6.06, 4.74], [10.716, 1.48, 0.865]]}}, "structure_relaxed_by_dft": {"cubic_cell_side_angstrom": 10.912, "positions_angstrom": {"Al": [[10.256, 2.234, 8.452], [9.084, 6.062, 4.657], [8.048, 8.443, 10.519], [9.359, 3.91, 2.339]], "Hf": [[8.654, 5.045, 10.322], [8.834, 0.415, 2.828], [3.048, 5.911, 7.985], [1.442, 0.316, 9.075], [5.937, 1.706, 2.905], [0.904, 1.863, 3.796], [6.116, 3.817, 7.897], [6.699, 5.373, 2.756], [5.583, 7.284, 9.564], [0.864, 5.664, 0.253], [1.142, 7.949, 3.579], [10.712, 5.612, 7.971], [3.726, 3.992, 2.677], [2.623, 2.769, 7.062], [1.019, 4.735, 4.786], [0.407, 9.198, 0.831], [4.717, 8.754, 6.904], [2.899, 0.213, 1.773], [8.711, 3.106, 5.389]], "O": [[9.175, 8.362, 0.908], [7.888, 9.578, 2.97], [9.456, 2.207, 1.685], [10.288, 8.907, 7.24], [4.46, 5.493, 9.715], [7.784, 6.753, 5.62], [8.489, 9.375, 9.171], [3.935, 9.629, 5.312], [7.435, 6.791, 10.33], [10.114, 10.861, 1.161], [5.097, 6.278, 3.686], [1.084, 2.139, 8.088], [6.986, 0.643, 1.438], [7.947, 4.586, 1.316], [3.603, 4.42, 4.769], [3.925, 7.758, 8.476], [10.407, 4.543, 1.038], [7.797, 1.813, 3.863], [4.73, 10.379, 1.702], [10.374, 3.416, 3.837], [1.795, 3.737, 3.11], [8.223, 6.941, 3.034], [1.627, 4.835, 6.799], [1.679, 5.357, 9.334], [6.477, 9.176, 10.889], [8.326, 4.627, 3.804], [5.711, 1.907, 8.141], [10.318, 8.79, 2.964], [1.833, 9.502, 2.366], [9.365, 2.277, 6.943], [1.273, 7.197, 7.512], [10.308, 6.358, 9.957], [7.082, 3.797, 6.213], [8.796, 6.384, 7.982], [4.004, 6.789, 6.153], [0.986, 7.319, 1.319], [10.902, 1.776, 10.246], [0.159, 9.356, 9.74], [3.498, 1.252, 6.207], [4.545, 7.322, 0.411], [5.264, 0.563, 10.361], [10.761, 6.361, 4.045], [10.017, 3.984, 8.958], [6.216, 5.933, 7.91], [2.815, 5.146, 1.029], [4.898, 10.294, 8.043], [2.612, 0.608, 3.854], [1.163, 1.556, 1.728], [2.424, 6.418, 4.053], [7.323, 3.958, 9.45], [1.858, 9.858, 7.661], [5.218, 4.922, 1.33], [1.199, 8.737, 5.34], [5.221, 0.717, 4.351], [6.589, 8.212, 7.53], [10.284, 0.353, 8.37], [5.776, 3.637, 3.333], [1.963, 10.581, 0.061], [3.248, 1.31, 8.866], [4.017, 2.112, 2.073], [4.036, 4.141, 7.6], [10.327, 0.62, 4.051], [1.356, 2.753, 5.482], [9.992, 4.949, 5.949]], "Si": [[7.443, 6.801, 7.185], [3.797, 0.288, 4.979], [8.814, 8.348, 2.528], [4.805, 0.791, 8.816], [4.192, 5.755, 0.401], [9.914, 9.716, 8.598], [5.922, 10.573, 0.61], [0.975, 8.699, 6.931], [3.894, 6.034, 4.73], [10.677, 1.481, 0.864]]}}, "run_times": ["melt and quench on the learned potential PET-MAD-S 1.6 (with VASP's single points, to correct its pressure), 6 runs (97 to 102 atoms): 5,889 to 8,913 s each on 4 vCPUs (AMD EPYC).", "r²SCAN+rVV10 relaxation in VASP, 6 runs (97 to 102 atoms): 331 to 547 s each on 16 vCPUs (AMD EPYC).", "r²SCAN response to a field in VASP, 4 runs (97 to 102 atoms): 1,306 to 2,031 s each on 16 vCPUs (AMD EPYC).", "r²SCAN+rVV10 force constants in VASP, 4 runs (97 to 102 atoms): 529 to 1,986 s each on 16 vCPUs (AMD EPYC).", "r²SCAN+rVV10 elastic constants in VASP, 6 runs (97 to 102 atoms): 868 to 1,475 s each on 16 vCPUs (AMD EPYC).", "HSE06 levels in VASP, 4 runs (97 to 102 atoms): 157 to 208 s each on 16 vCPUs (AMD EPYC, Intel Xeon).", "r²SCAN optical spectrum in VASP, 4 runs (97 to 102 atoms): 437 to 633 s each on 16 vCPUs (AMD EPYC, Intel Xeon)."]}